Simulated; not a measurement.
{"formula": "C20H16N4O16Pr2", "space_group": "P-1", "property": "band gap under pressure", "method": {"name": "r²SCAN+rVV10, from cells of slightly less and more volume with the shape and atoms relaxed, at 0 K", "program": "our DFT code", "known_error": "In our tests of r²SCAN on nine mostly stiff crystals without moments, the gap's dE/d ln V was on average 1.0 eV from the measured one and its dE/dP 7 meV per GPa, though a soft crystal's error per GPa can be many times that; none of those tests used our PAW files with 4f in the core."}, "notes": ["With 4f held in the core, the band edges are those of the other electrons, and the real crystal may have a 4f level between them.", "The remaining notes are on the crystal's structure and ground state.", "Pr is calculated as trivalent, with its 4f electrons held in the core, so their moment and levels are left out. Its PAW file is pslibrary's, regenerated with an added f projector that was set by agreement with VASP.", "Pr's filled 4f level can really lie above the anions' bands, and narrow the gap greatly.", "The gap in r²SCAN+rVV10 is usually too narrow, unless a real 4f level lies inside it."], "caution": "Some of these results are doubtful; see the notes after them.", "values": {"gap_slope_with_pressure_meV_per_GPa": null, "gap_slope_with_log_volume_eV": null, "least_direct_gap_slope_with_log_volume_eV": 0.57, "hydrostatic_bulk_modulus_GPa": 33.8}, "structure": {"cell": {"a": 7.53, "b": 9.056, "c": 9.719, "alpha": 117, "beta": 92.61, "gamma": 99.71}, "sites": [["N", "2i", 0.0842, 0.2254, 0.0045], ["N", "2i", 0.1741, 0.7259, 0.8978], ["H", "2i", 0.0272, 0.2056, 0.2094], ["H", "2i", 0.1601, 0.2706, 0.7372], ["H", "2i", 0.2163, 0.2085, 1.0044], ["H", "2i", 0.2533, 0.2666, 0.4297], ["H", "2i", 0.2611, -0.0553, 0.5617], ["H", "2i", 0.3393, 0.1292, 0.4425], ["H", "2i", 0.4044, 0.1041, 0.6658], ["H", "2i", 0.4246, 0.623, 0.0497], ["Pr", "2i", 0.3803, 0.6592, 0.6779], ["C", "2i", 0.0106, 0.7311, 0.0902], ["C", "2i", 0.0175, 0.7684, 0.8831], ["C", "2i", 0.0328, 0.291, 0.7824], ["C", "2i", 0.0437, 0.6596, 0.4349], ["C", "2i", 0.0948, 0.6612, 0.2882], ["C", "2i", 0.1744, 0.7022, 0.029], ["C", "2i", 0.2628, 0.6333, 0.2292], ["C", "2i", 0.3011, 0.6526, 0.0984], ["C", "2i", 0.3976, 0.5638, 0.287], ["C", "2i", 0.4483, 0.0456, 0.9663], ["O", "2i", 0.1145, 0.4124, 0.5659], ["O", "2i", 0.1573, 0.7468, 0.5582], ["O", "2i", 0.3176, 0.0553, 0.5725], ["O", "2i", 0.3412, 0.1961, 0.3853], ["O", "2i", 0.3582, 0.5069, 0.384], ["O", "2i", 0.3977, 0.9737, 0.8231], ["O", "2i", 0.422, 0.188, 0.0633], ["O", "2i", 0.4538, 0.448, 0.7662]], "relaxed_in": "r²SCAN+rVV10", "starting_structure": "a measured one from the Crystallography Open Database"}, "ground_state": {"method": "r²SCAN+rVV10", "program": "our DFT code", "energy_above_hull_meV_per_atom": 137, "band_gap_eV": 3.56, "magnetic_order_without_4f_moments": "none"}, "notes_on_the_results": {"notes": ["With 2% less and more volume (steps of 0.02 in ln V), and the shape and atoms relaxed, the pressure changes by +0.73 and −0.63 GPa, which is a bulk modulus of 33.8 GPa. Each 1% of volume changes a by 0.13%, b by 0.68% and c by 0.10%, and the angles too.", "The r²SCAN+rVV10 gap changes by −18 meV when squeezed and by +10 meV when stretched. Those make no single slope, as the top of the valence bands moves to another k-point when squeezed. The squeezed side alone gives a dE/d ln V of 0.92 eV and the stretched side 0.49, and neither counts as a result.", "The least direct gap changes by −13 meV when squeezed and by +10 meV when stretched, so its dE/d ln V is 0.57 eV and its dE/dP is −16.9 meV per GPa.", "A slope of under 1 eV in the volume is within the method's error, so even its sign is unsure."]}, "run_times": {"this_property": ["Our DFT code, r²SCAN+rVV10 relaxation in a fixed cell, 11 runs (58 atoms, 72 k-points): from 41 s (4 steps) to 3.6 min (9 steps) on 16 vCPUs, summing to 22 min.", "Our DFT code, r²SCAN+rVV10 single point with band energies, 3 runs (58 atoms, 18 k-points, bands at 64 k-points): 36 to 45 s each on 16 vCPUs, summing to 2.0 min.", "Together these used 6.5 vCPU-hours."]}}